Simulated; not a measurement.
{"formula": "PaSc3Ru3", "space_group": "R3m", "property": "Mössbauer parameters", "of": {"nucleus": "99Ru"}, "method": {"name": "r²SCAN", "program": "dft", "known_error": "In our tests its isomer shifts missed 11 measured ones by 0.06 mm/s on average, of a range of 1.9."}, "notes": ["The parameters are for atoms at rest. Velocities are for the γ ray of 89.4 keV. The coupling is eQVzz, for the excited level's tabulated quadrupole moment Q of +231 mb (Stone, IAEA, INDC(NDS)-0833, 2021).", "The isomer shift is against Ru metal, from the density at the nucleus by a straight line that is fitted to the measured shifts of 11 sites. Four of those are complex ions, which we calculated in salts of our own choice. We haven't compared this nucleus's calculated couplings with measured ones.", "Spin–orbit coupling is left out, which can move the gradients at and beside Pa. In our tests it moved some heavy elements' by next to nothing, and Bi's in Bi₂Se₃ by over half.", "The remaining notes are on the crystal's structure and ground state.", "Few compounds of Pa have been made, so a missing competing phase is likelier than usual.", "DFT can miss strong correlation in the 5f bands of protactinium, so the real states at the Fermi level may be quite different."], "values": {"sites": {"Ru": {"isomer_shift_mm_per_s": -0.05, "quadrupole_coupling_mm_per_s": 1.12, "Vzz_1e21_V_per_m2": 14.5, "asymmetry": 0.21, "Vzz_axis": "towards a neighbouring Pa"}}}, "structure": {"cell": {"a": 9.021, "c": 5.682}, "sites": [["Pa", "3a", 0, 0, 0], ["Sc", "9b", 0.1341, 0.8659, 0.4753], ["Ru", "9b", 0.1579, 0.8421, 0.9551]], "relaxed_in": "r²SCAN", "starting_structure": "a calculated one from the Alexandria database"}, "ground_state": {"method": "r²SCAN", "program": "dft", "energy_above_hull_meV_per_atom": 0, "magnetic_order": "none"}, "notes_on_the_results": {"notes": ["By Löwdin's projections, Ru's d orbitals hold 7.45 electrons, and dxy + dx²−y² − (dxz + dyz)/2 − dz² is +0.04, with z along the axis of Vzz. These counts move charge from anions to cations, so they compare only between sites with like neighbours, and to about 0.03 electron. A positive imbalance makes Vzz more positive, but uneven p orbitals, which aren't counted, often outweigh it."]}, "run_times": {"this_property": ["r²SCAN single point with electric field gradients (7 atoms, 15×15×15 k-mesh): 45 s on 16 vCPUs (Intel Xeon).", "r²SCAN single point with electric field gradients (7 atoms, 1,372 k-points): 83 s on 4 vCPUs (Intel Xeon).", "r²SCAN single point (7 atoms, 9×9×9 k-mesh): 36 s on 4 vCPUs (Intel Xeon).", "Together these used 20 vCPU-minutes."]}}